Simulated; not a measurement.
{"formula": "HgAl2S4", "space_group": "I-4", "property": "relaxed structure and formation energy", "method": {"name": "r²SCAN", "program": "dft", "known_error": "On compounds other than oxides and halides in our tests, it missed measured formation enthalpies by 0.06 eV per atom and volumes by 1.6% on average. Its competing phases and elements may have used one too. Put on one zero, their energies agreed within 0.13 meV per atom in nine of ten, but about one magnetic run in fifty ended in another state."}, "notes": ["A learned potential took the relaxation's first steps, and DFT finished it. No distortion of lower symmetry was looked for, except any that an order of spins or orbitals brings, so the crystal may be unstable against one.", "The values with spin–orbit coupling rest on a further run, with no atom moved. All the others leave it out.", "The hull is built from a list of measured and predicted phases of these elements, in the same method. Most of those were relaxed by a learned potential and then loosely by DFT, which in a few left the potential's cell as it was.", "A label such as Al1 counts that element's sites, in the structure's order.", "The gap in r²SCAN is typically 20 to 30% too narrow, by our tests."], "values": {"formation_energy_eV_per_atom": -0.988, "energy_above_hull_meV_per_atom": 0, "cohesive_energy_eV_per_atom": 3.77, "band_gap_eV": 2.49, "gap_is_direct": false, "least_direct_gap_eV": 2.61, "density_g_per_cm3": 3.99, "volume_Å3_per_atom": 22.77, "magnetic_order": "none", "formation_energy_with_spin_orbit_eV_per_atom": -0.992, "band_gap_with_spin_orbit_eV": 2.49, "least_direct_gap_with_spin_orbit_eV": 2.59, "dimensions_of_bonding": 3, "is_polar": false, "nearest_neighbours_Å": {"Al–S": 2.26, "Hg–S": 2.56}, "neighbours": {"Hg": "4 S at 2.56 Å [HgS₄ tetrahedron, angles 107 to 115°]", "Al1": "4 S at 2.26 Å [AlS₄ tetrahedron, angles 105 to 112°]", "Al2": "4 S at 2.26 Å [AlS₄ tetrahedron, angles 106 to 117°]", "S": "2 Al at 2.26 Å (114° apart) and 1 Hg at 2.56 Å"}, "shortest_distances_of_other_pairs_Å": {"Hg–Al": 3.79, "Al–Al": 3.79}, "lowest_mixture_of_other_formulas": [{"formula": "Al2S3", "space_group": "I4_1/amd", "share_of_atoms": 0.714, "formation_energy_eV_per_atom": -1.244, "structure_is_from": "the Materials Project"}, {"formula": "HgS", "space_group": "P3_221", "share_of_atoms": 0.286, "formation_energy_eV_per_atom": -0.24, "structure_is_from": "the Materials Project"}], "energy_above_that_mixture_meV_per_atom": -31}, "measured": ["Measured at an unlisted temperature: a = 5.488 Å and c = 10.260 Å (Hahn et al., Zeitschrift für anorganische und allgemeine Chemie 279, 241, 1955; COD 1537365). The relaxed volume is 3.1% larger. In the measured cell, the relaxed fractional coordinates put every atom within 0.14 Å of its measured place. One Al atom's 4 nearest S in the measured crystal lie at a mean of 2.33 Å, and in the relaxed one the same atoms lie at a mean of 2.26 Å. Either the calculation or the measurement may be at fault, since published coordinates are often much less sure than the cell.", "Measured: density 4.11 g/cm³ (tetragonal, chalcopyrite type, X-ray density).", "Measured: volume 22.07 Å³/atom (diffraction)."], "structure": {"cell": {"a": 5.581, "c": 10.233}, "sites": [["Hg", "2a", 0, 0, 0], ["Al", "2b", 0, 0, 0.5], ["Al", "2c", 0, 0.5, 0.25], ["S", "8g", 0.2331, 0.2199, 0.6352]], "relaxed_in": "r²SCAN", "before_relaxation": {"source": "a measured one from the Crystallography Open Database", "space_group": "I-4", "cell": {"a": 5.488, "c": 10.26}, "sites": [["Hg", "2a", 0, 0, 0], ["Al", "2b", 0, 0, 0.5], ["Al", "2c", 0, 0.5, 0.25], ["S", "8g", 0.22, 0.24, 0.637]]}}, "notes_on_the_results": {"notes": ["Through its 4 S, Hg shares corners with 8 Al. Through its 4 S, each Al shares corners with 4 Hg and 4 Al (Al–S–Al 114°).", "The formation energy is relative to solid Hg, fcc Al and orthorhombic S₈.", "Another structure of this formula, one from the Materials Project in space group Fd-3m, lies 19 meV per atom above the crystal.", "The relaxed crystal is itself among the listed phases, one from the Materials Project, and the Materials Project or the COD lists a sample in its space group.", "No moments survive from a start with parallel spins.", "The band gap is indirect, from a point near k = (0.1, 0.56, 0) to Γ. The least direct gap lies at Γ. Here k is in the reciprocal axes of the conventional cell."]}, "run_times": {"relaxation_and_ground_state": ["r²SCAN single point, 3 runs (7 atoms): from 5 s (36 k-points) to 9 s (245 k-points) on 4 vCPUs (AMD EPYC), summing to 23 s.", "r²SCAN relaxation (7 atoms, 4×4×4 k-mesh, 3 steps): 7 s on 4 vCPUs (AMD EPYC).", "r²SCAN single point with band energies, 3 runs (7 atoms, 4×4×4 k-mesh): from 7 s (bands at 13 k-points) to 11 s (bands at 81 k-points) on 4 vCPUs (AMD EPYC), summing to 25 s.", "r²SCAN+SOC single point with band energies (7 atoms, 36 k-points, bands at 9 k-points): 10 s on 4 vCPUs (AMD EPYC).", "Together these used 4.3 vCPU-minutes."]}}